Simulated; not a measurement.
{"material": "amorphous Si₂₂Te₇₈", "family": "selector and phase-change alloys", "design": {"base": "Te", "second": "Si", "second_percent": 22, "third": null, "third_percent": 0, "fourth": null, "fourth_percent": 0}, "nominal_atomic_percent": {"Si": 22.0, "Te": 78.0}, "method": "One cell of this glass, which learned potentials quenched from the melt and DFT then relaxed. One cell's values scatter about the glass's. The melts were cooled under a load, which was chosen to bring six trial glasses near their measured densities. So fast a quench leaves more disorder than a real glass has, and the composition may really crystallise or unmix. VASP then calculated the cells in r²SCAN+rVV10 at one k-point, without spin. A cell counts as relaxed if no force is over 0.15 eV/Å. A learned potential proposes how the ions follow a strain or a field, and directions in which it slides are pinned. That can leave one cell's modulus a fifth too high. The moduli are Voigt's averages, an upper bound. Neighbours are counted within 0.4 Å of the sum of their covalent radii but not across four-membered rings, and their means are over the atoms. The mean bond length averages each kind of bond's median. The formation energy is from the elements' crystals and molecules, whose runs had their own cutoff and k-meshes, with no correction. The electrons' responses are plain r²SCAN's. The spectrum is of independent electrons on a finer mesh, with the empty bands raised by HSE06's shift. Tauc's line is fitted where α is 100,000 to 400,000 per cm. The index is at 1550 nm, from that spectrum alone. The index leaves out the defects' absorption, below the Tauc gap or under 0.25 eV in r²SCAN. A nearly gapless cell's index can be a fifth from the others'.", "check_against_measurements": {"summary": "Against measurements on chalcogenide films and glasses, this method's mean error, and its root-mean-square error in a change, were: density 3% low and 4% (32 cases, and 1 with no value); Young's modulus 14% low and 20% (32 cases); index 7% high and 11% (18 cases); dielectric constant κ 4% high and 24% (8 cases, and 2 with no value); Tauc gap 22% low and 29% (27 cases). Over amorphous materials of all sorts, they were 1% high and 2% for 50 bond lengths, and 1% high and 13% for 53 coordination numbers. Between like materials the Tauc gap did no better than predicting no change. There were too few cases to judge dielectric constant κ. No formation energy or thermal conductivity was compared.", "properties": {"density": {"bar": "met", "least_change_taken_as_resolved": "10%"}, "Young's modulus": {"bar": "missed, with an error in a change of 20%, against a bar of 13% and 44% for predicting no change", "least_change_taken_as_resolved": "22%"}, "refractive index": {"bar": "missed, with an error in a change of 11%, against a bar of 3.5% and 22% for predicting no change", "least_change_taken_as_resolved": "13%"}, "mean bond length": {"bar": "missed, with an error in a change of 2.7% among films, against a bar of 2% and 22% for predicting no change", "least_change_taken_as_resolved": "4%"}, "mean coordination number": {"bar": "missed, with an error in a change of 13% (15% among films), against a bar of 10% and 69% for predicting no change", "least_change_taken_as_resolved": "17%"}}, "failed": {"Tauc gap, between like materials": "an error in a change of 29%, against a bar of 9% and 24% for predicting no change"}}, "atoms_in_the_cell": {"Si": 22, "Te": 78}, "density_g_per_cm3": 4.854, "youngs_modulus_gpa": 15.557, "mean_coordination": 2.6, "mean_bond_length_angstrom": 2.643, "formation_energy_ev_per_atom": 0.051, "bulk_modulus_gpa": 13.717, "shear_modulus_gpa": 5.933, "failures": [], "structure_from_the_learned_potential": {"cubic_cell_side_angstrom": 15.31, "positions_angstrom": {"Si": [[4.367, 10.052, 7.918], [5.652, 0.809, 6.774], [9.327, 5.94, 12.462], [14.288, 13.272, 0.345], [11.464, 3.881, 12.96], [7.633, 9.046, 8.574], [5.811, 0.406, 13.667], [11.737, 10.816, 2.058], [8.681, 14.978, 8.434], [1.741, 3.818, 5.911], [1.212, 7.785, 7.635], [12.719, 15.216, 7.991], [0.874, 4.202, 0.477], [14.368, 2.606, 12.703], [13.461, 12.832, 4.623], [9.992, 7.023, 9.21], [8.622, 4.711, 4.118], [11.461, 6.089, 5.785], [4.898, 7.73, 0.597], [6.625, 14.392, 5.486], [7.021, 14.666, 1.896], [15.156, 6.785, 6.001]], "Te": [[3.902, 2.958, 11.149], [2.966, 6.092, 8.506], [7.013, 6.945, 12.392], [2.398, 9.609, 6.361], [4.067, 5.537, 14.897], [3.255, 0.22, 7.354], [11.074, 5.064, 8.058], [15.256, 1.444, 10.658], [13.451, 6.437, 2.367], [14.782, 4.488, 6.952], [6.062, 12.369, 1.967], [6.888, 1.377, 8.903], [13.605, 4.946, 12.15], [1.514, 2.194, 4.02], [13.832, 11.647, 12.299], [6.003, 2.87, 12.993], [10.934, 7.62, 11.462], [0.892, 6.647, 3.725], [14.495, 14.158, 13.262], [8.06, 11.625, 15.14], [7.126, 2.942, 1.124], [7.1, 10.562, 10.475], [10.522, 0.776, 7.004], [2.645, 5.504, 11.359], [2.486, 10.205, 1.789], [8.029, 15.167, 14.887], [10.216, 5.238, 14.719], [6.341, 9.454, 6.458], [2.72, 2.856, 8.034], [11.751, 12.753, 0.363], [8.025, 3.672, 6.356], [14.069, 10.928, 3.062], [9.373, 14.393, 10.783], [9.897, 11.738, 10.12], [2.823, 3.801, 2.081], [11.208, 8.762, 0.692], [1.08, 2.264, 14.183], [7.473, 6.582, 9.237], [7.711, 12.923, 7.256], [11.087, 11.767, 12.934], [3.172, 5.82, 5.327], [4.246, 12.537, 8.459], [14.766, 8.47, 9.333], [1.902, 11.379, 11.813], [4.588, 8.934, 10.127], [5.552, 2.885, 5.36], [13.007, 8.099, 5.822], [10.331, 3.402, 2.814], [10.091, 9.167, 7.896], [3.799, 15.205, 15.074], [13.052, 12.871, 8.735], [3.811, 9.68, 14.702], [6.494, 5.079, 2.8], [12.397, 3.968, 4.718], [14.506, 0.016, 1.825], [12.781, 1.89, 9.495], [9.917, 11.241, 3.689], [2.797, 14.309, 12.319], [5.173, 1.1, 2.104], [1.594, 12.162, 9.198], [4.73, 8.249, 2.987], [8.446, 9.587, 1.616], [12.353, 14.774, 3.441], [8.45, 15.22, 3.905], [7.309, 7.262, 15.249], [5.522, 14.15, 11.715], [14.082, 8.227, 0.359], [9.479, 7.035, 4.565], [1.206, 12.155, 0.075], [13.819, 3.948, 1.18], [11.73, 12.128, 6.327], [4.621, 13.462, 4.314], [14.729, 0.555, 6.572], [0.927, 8.475, 11.628], [1.387, 6.492, 14.856], [12.225, 1.589, 13.638], [9.618, 3.759, 11.212], [0.377, 13.47, 5.619]]}}, "structure_relaxed_by_dft": {"cubic_cell_side_angstrom": 15.35, "positions_angstrom": {"Si": [[4.376, 10.124, 7.919], [5.728, 0.856, 6.923], [9.335, 5.967, 12.494], [14.328, 13.336, 0.137], [11.503, 3.916, 12.973], [7.661, 9.053, 8.631], [5.694, 0.441, 13.811], [11.83, 10.815, 2.04], [8.784, 14.973, 8.526], [1.702, 3.806, 5.904], [1.268, 7.838, 7.646], [12.762, 15.239, 8.051], [0.883, 4.243, 0.437], [14.432, 2.638, 12.732], [13.57, 12.789, 4.592], [10.031, 7.001, 9.208], [8.67, 4.71, 4.159], [11.505, 6.093, 5.789], [4.917, 7.769, 0.607], [6.689, 14.495, 5.585], [6.998, 14.734, 1.975], [15.214, 6.837, 6.03]], "Te": [[4.092, 3.024, 11.012], [3.103, 6.189, 8.465], [7.03, 6.988, 12.462], [2.462, 9.642, 6.326], [4.063, 5.568, 14.971], [3.331, 0.245, 7.497], [11.108, 5.034, 8.045], [15.305, 1.455, 10.689], [13.553, 6.555, 2.291], [14.819, 4.531, 6.986], [6.084, 12.411, 2.069], [7.023, 1.364, 9.037], [13.64, 4.966, 12.117], [1.512, 2.197, 3.998], [13.831, 11.492, 12.275], [6.053, 2.849, 13.037], [10.982, 7.605, 11.471], [0.909, 6.714, 3.751], [14.397, 14.108, 13.038], [8.057, 11.788, 15.191], [7.031, 3.001, 1.144], [7.129, 10.54, 10.572], [10.568, 0.713, 7.034], [2.681, 5.44, 11.295], [2.452, 10.286, 1.771], [7.958, 15.307, 15.001], [10.227, 5.258, 14.745], [6.364, 9.439, 6.505], [2.502, 2.837, 8.116], [11.806, 12.744, 0.321], [8.119, 3.678, 6.41], [14.154, 10.84, 3.054], [9.539, 14.337, 10.848], [9.911, 11.669, 10.18], [2.825, 3.809, 2.056], [11.176, 8.789, 0.657], [1.122, 2.311, 14.18], [7.501, 6.578, 9.306], [7.737, 12.967, 7.339], [11.08, 11.668, 12.985], [3.167, 5.793, 5.346], [4.277, 12.596, 8.527], [14.837, 8.502, 9.323], [1.833, 11.354, 11.853], [4.508, 8.971, 10.125], [5.577, 2.944, 5.554], [13.038, 8.117, 5.868], [10.347, 3.406, 2.805], [10.103, 9.144, 7.873], [3.703, 15.209, 15.254], [13.097, 12.844, 8.732], [3.846, 9.712, 14.756], [6.553, 5.145, 2.847], [12.436, 3.972, 4.703], [14.571, 15.289, 1.734], [12.806, 1.869, 9.559], [9.994, 11.256, 3.661], [2.624, 14.351, 12.464], [5.125, 1.095, 2.217], [1.614, 12.2, 9.236], [4.689, 8.31, 2.983], [8.458, 9.73, 1.624], [12.439, 14.704, 3.374], [8.489, 15.289, 3.96], [7.353, 7.361, 15.299], [5.343, 14.268, 11.827], [14.007, 8.159, 0.103], [9.55, 7.04, 4.524], [1.204, 12.184, 15.301], [13.864, 4.024, 1.148], [11.832, 12.136, 6.332], [4.669, 13.605, 4.365], [14.654, 0.55, 6.489], [0.874, 8.489, 11.676], [1.391, 6.546, 14.871], [12.267, 1.652, 13.701], [9.633, 3.775, 11.24], [0.39, 13.513, 5.658]]}}, "run_times": ["melt and quench on a learned NEP in LAMMPS, and an anneal on PET-MAD-S 1.6, 6 runs (100 atoms): 1,125 to 1,236 s each on 4 vCPUs (AMD EPYC).", "r²SCAN+rVV10 relaxation in VASP, 6 runs (100 atoms): 647 to 5,324 s each on 16 vCPUs (AMD EPYC, Intel Xeon).", "a step, with no result, 4 runs: 85 to 168 s each on 16 vCPUs (AMD EPYC, Intel Xeon).", "r²SCAN+rVV10 elastic constants in VASP, 6 runs (100 atoms): 812 to 1,388 s each on 16 vCPUs (AMD EPYC, Intel Xeon).", "HSE06 levels in VASP, 4 runs (100 atoms): 174 to 285 s each on 16 vCPUs (AMD EPYC, Intel Xeon).", "r²SCAN optical spectrum in VASP, 4 runs (100 atoms): 459 to 987 s each on 16 vCPUs (AMD EPYC, Intel Xeon)."]}